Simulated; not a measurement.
{"material": "amorphous SiO₂/largely crystalline HfO₂ with an oxide layer of 75% Sc and 25% V", "family": "dipole layers between amorphous silica and largely crystalline hafnia", "design": {"dopant": "V", "codopant": "Sc", "share": 75}, "added_cations_1e14_per_cm2": {"Sc": 5.44, "V": 1.81}, "method": "Learned potentials made this structure. NEP89 quenched the two films, and PET-MAD relaxed them, and then, with every mass set to 25 u, melted the middle of the stack at 5000 K, held it at 3200 K for 4.5 ps, cooled it to 1400 K in 9 ps and then to 100 K, and relaxed it. r²SCAN at 500 eV (PAW, Γ point, dipole correction) then relaxed it for up to 12 steps, towards 0.12 eV/Å. Atoms tagged 0 stayed where the potentials put them, and those tagged 2 moved as one body. The undoped stacks' and crystalline oxides' values were calculated beforehand in the DFT code, with the same PAW files. A threshold shift is the vacuum step of a blank, which is the same stack with a layer of HfO₂, less this stack's.", "check_against_measurements": "This method missed its check: for six elements, differences between mean shifts were 0.32 V off, where 0.25 was allowed and predicting no change gives 0.44. That supports a large change's direction, and not its size. The other quantities are unchecked. Measured with Sc alone, in other stacks: −0.05 V for a whole film of its oxide, with fixed charge taken out (Adachi et al., ECS Transactions 11(4), 157, 2007). No measured shift was compared for V.", "limits": "There is no silicon channel, gate metal or fixed charge, and the layer was put at the interface by hand. The potentials have no explicit long-range electrostatics. PET-MAD's energies favour large dipoles more than r²SCAN's do, so it probably exaggerates differences between layers. The slab's free faces can set its gap. The melt's height is fixed by an assumed volume for each oxide, which the added thickness mostly repeats.", "note": "This is one small glass. Its step scatters from glass to glass by 0.6 to 1.2 V, depending on the layer, so only the mean of many is a prediction. A state's shares are as the DFT code divides it among the atoms, and another division would give other shares.", "zero_of_the_shifts": "The blank only adds HfO₂ to HfO₂, which should shift nothing, yet its vacuum step lies 0.26 ± 0.05 V from that of the stack with no layer, for an unknown cause. So the zero of these shifts is unsure by about that much, and those from the blank were mostly more negative than the measured ones. This layer's mean shift is negative from the blank and positive from the stack with no layer, so the calculation doesn't show which way it moves a threshold.", "threshold_shift_of_all_cells_V": {"mean": -0.195, "standard_error": 0.083, "cells": 126, "mean_from_the_stack_with_no_layer": 0.074}, "r2SCAN": {"vacuum_step_hafnia_less_silica_eV": 0.425, "slab_gap_eV": 0.815, "highest_filled_state_shares": {"O": 0.95, "Si": 0.0, "Hf": 0.05, "Sc": 0.0, "V": 0.0}, "lowest_empty_state_shares": {"O": 0.29, "Si": 0.02, "Hf": 0.0, "Sc": 0.01, "V": 0.69}, "threshold_shift_V": -1.341, "largest_force_left_eV_per_angstrom": 0.049, "dopants": {"Sc": {"effective_coordination_number": 4.52, "oxygen_bond_angstrom": 2.046, "share_of_its_oxygens_on_Si": 0.29, "share_of_its_oxygens_on_Hf": 0.71}, "V": {"effective_coordination_number": 3.43, "oxygen_bond_angstrom": 1.699, "share_of_its_oxygens_on_Si": 0.5, "share_of_its_oxygens_on_Hf": 0.12}}, "Si_O_Si_bridges": 42, "oxygens_on_one_Si": 12, "O_O_bonds": 0}, "structure_from_the_learned_potentials": {"cell_angstrom": [10.5, 10.5, 30.0], "elements": "O O O O O O O O O O Si O O Si O Si O Si Si Si O O Si O Si Si O O O O O O O O O Si Si Si Si O O O O Si Si Si Si O O O O O O Si O Si Si Si O Si Si O O O Si O O O O O O O O O Hf O O Hf O O O O Hf Hf O Hf Hf O O O O O O O Hf Hf Hf O O O Hf O O O O Hf O O O O O Hf Hf O O O O Hf O O O Hf Hf O O Hf Hf O O O Hf O Hf O O Hf Hf O Hf O Hf O O O O Sc Sc O O O Sc O O Sc Sc O O V O O O Sc O O V O", "tags": "1111110101100110011011001100011111101000000011001010110101000101010000002122121222221111211211111221122111122212122222112121221122222111112122111111111111111111111111", "positions_angstrom": [[1.695, 6.452, 11.941], [3.218, 8.69, 12.105], [9.172, 10.041, 11.188], [1.172, 0.397, 10.55], [9.973, 5.251, 11.449], [0.709, 4.362, 13.444], [4.453, 9.65, 7.217], [2.069, 5.417, 15.787], [8.537, 1.467, 6.769], [8.324, 7.124, 10.843], [3.132, 7.114, 12.3], [7.376, 3.233, 5.456], [0.946, 4.693, 7.458], [2.856, 6.814, 15.405], [5.638, 0.417, 11.177], [6.876, 3.673, 9.379], [5.668, 2.308, 6.981], [6.032, 1.271, 12.541], [1.453, 2.05, 10.742], [7.638, 4.477, 6.497], [7.589, 4.623, 10.5], [7.018, 2.098, 9.786], [7.037, 1.801, 6.241], [3.736, 7.984, 9.276], [0.436, 5.775, 12.637], [10.268, 10.245, 10.009], [4.227, 7.091, 6.87], [0.634, 2.072, 7.049], [2.06, 8.692, 7.351], [4.755, 1.03, 13.538], [4.146, 7.198, 16.308], [4.126, 6.307, 11.229], [1.219, 2.398, 18.587], [0.142, 2.507, 11.638], [9.731, 10.058, 13.78], [10.15, 5.696, 7.481], [8.556, 10.005, 12.703], [1.544, 3.213, 7.787], [5.978, 0.838, 9.628], [6.539, 0.26, 5.864], [0.088, 8.867, 9.183], [5.784, 6.479, 8.846], [7.687, 3.846, 7.995], [4.573, 2.698, 8.107], [7.167, 7.464, 11.912], [4.89, 7.155, 10.072], [0.469, 8.68, 7.601], [9.09, 5.178, 6.356], [5.95, 7.994, 10.989], [5.279, 3.87, 9.021], [6.845, 6.109, 12.839], [10.352, 9.984, 6.825], [3.452, 6.708, 13.87], [10.267, 3.085, 13.098], [9.738, 0.863, 8.956], [0.414, 0.471, 14.488], [5.798, 6.813, 7.239], [8.867, 5.69, 10.402], [4.536, 1.378, 9.062], [9.944, 0.983, 7.355], [3.575, 8.362, 7.687], [7.671, 8.643, 12.884], [6.461, 5.6, 6.41], [10.364, 2.025, 14.291], [6.073, 9.755, 7.08], [2.829, 1.999, 11.519], [9.519, 5.755, 8.974], [6.605, 8.215, 6.928], [3.15, 3.108, 7.446], [6.627, 10.364, 8.496], [1.504, 2.949, 9.374], [10.481, 7.232, 7.084], [4.715, 1.307, 22.727], [0.53, 0.14, 16.028], [1.213, 8.028, 24.117], [1.21, 9.282, 22.534], [9.724, 7.732, 16.723], [6.462, 5.443, 23.016], [6.211, 10.458, 20.705], [1.215, 6.556, 22.729], [6.461, 4.069, 24.487], [8.209, 9.284, 22.534], [9.962, 5.445, 23.016], [4.714, 2.776, 24.118], [6.451, 5.245, 20.84], [1.156, 3.973, 20.381], [10.123, 1.076, 19.154], [9.997, 5.101, 20.896], [8.212, 6.559, 22.726], [4.025, 10.176, 15.951], [2.885, 2.676, 20.603], [1.216, 4.031, 22.537], [3.029, 7.933, 20.769], [9.502, 9.936, 18.158], [6.411, 6.015, 18.965], [10.432, 6.232, 15.644], [2.943, 1.295, 19.158], [2.964, 1.629, 24.544], [2.962, 4.07, 24.495], [1.454, 10.404, 18.754], [8.348, 3.721, 20.468], [9.958, 1.63, 24.544], [2.964, 6.88, 24.544], [4.955, 7.714, 18.933], [7.5, 0.738, 12.978], [5.019, 8.92, 17.159], [8.399, 5.736, 15.538], [6.462, 9.32, 24.492], [8.213, 1.312, 22.718], [4.713, 6.559, 22.725], [4.274, 10.195, 18.692], [9.96, 0.194, 23.017], [4.678, 3.754, 20.445], [6.461, 6.878, 24.543], [9.962, 6.88, 24.542], [4.719, 9.283, 22.532], [4.71, 4.031, 22.536], [2.962, 0.194, 23.016], [4.55, 5.108, 19.004], [10.249, 4.346, 16.573], [1.212, 1.307, 22.734], [4.619, 9.132, 20.428], [4.714, 8.028, 24.116], [2.979, 10.49, 20.834], [2.963, 9.321, 24.485], [8.212, 2.778, 24.113], [6.401, 1.162, 19.123], [6.518, 2.72, 20.546], [8.213, 4.036, 22.531], [6.467, 1.627, 24.541], [8.212, 8.028, 24.118], [9.961, 4.072, 24.488], [6.465, 0.191, 23.016], [1.346, 7.823, 18.845], [6.398, 5.249, 17.044], [1.37, 9.11, 20.386], [8.139, 8.652, 17.602], [7.629, 7.583, 19.079], [1.212, 2.78, 24.121], [4.715, 2.267, 18.853], [2.963, 5.442, 23.021], [9.958, 9.321, 24.489], [3.024, 2.299, 16.158], [8.258, 1.978, 18.712], [1.596, 7.806, 15.687], [3.082, 0.164, 12.317], [6.491, 6.253, 15.405], [10.268, 6.723, 13.729], [1.81, 0.321, 13.713], [6.174, 2.901, 12.256], [2.949, 6.438, 19.324], [1.693, 4.942, 18.655], [10.031, 2.606, 20.541], [1.631, 3.808, 17.01], [8.23, 4.246, 16.909], [8.145, 4.787, 18.787], [10.255, 10.418, 20.78], [7.057, 4.231, 13.006], [5.633, 1.814, 16.074], [2.872, 5.2, 20.942], [6.457, 4.159, 14.504], [0.76, 9.051, 17.193], [8.676, 3.643, 13.114], [6.662, 8.069, 16.232], [4.247, 1.326, 15.44], [6.666, 10.095, 17.769]]}, "structure_after_r2SCAN": {"cell_angstrom": [10.5, 10.5, 30.0], "elements": "O O O O O O O O O O Si O O Si O Si O Si Si Si O O Si O Si Si O O O O O O O O O Si Si Si Si O O O O Si Si Si Si O O O O O O Si O Si Si Si O Si Si O O O Si O O O O O O O O O Hf O O Hf O O O O Hf Hf O Hf Hf O O O O O O O Hf Hf Hf O O O Hf O O O O Hf O O O O O Hf Hf O O O O Hf O O O Hf Hf O O Hf Hf O O O Hf O Hf O O Hf Hf O Hf O Hf O O O O Sc Sc O O O Sc O O Sc Sc O O V O O O Sc O O V O", "tags": "1111110101100110011011001100011111101000000011001010110101000101010000002122121222221111211211111221122111122212122222112121221122222111112122111111111111111111111111", "positions_angstrom": [[1.816, 6.318, 11.843], [3.279, 8.608, 12.037], [9.25, 10.048, 11.223], [1.215, 0.397, 10.49], [9.988, 5.273, 11.452], [0.709, 4.381, 13.465], [4.453, 9.65, 7.217], [2.37, 5.358, 15.728], [8.537, 1.467, 6.769], [8.338, 7.142, 10.798], [3.223, 7.026, 12.244], [7.376, 3.233, 5.456], [0.946, 4.693, 7.458], [3.158, 6.747, 15.333], [5.673, 0.388, 11.161], [6.876, 3.673, 9.379], [5.668, 2.308, 6.981], [6.086, 1.251, 12.511], [1.526, 2.031, 10.735], [7.638, 4.477, 6.497], [7.605, 4.616, 10.498], [7.019, 2.097, 9.771], [7.037, 1.801, 6.241], [3.736, 7.984, 9.276], [0.519, 5.778, 12.59], [10.295, 10.253, 10.008], [4.227, 7.091, 6.87], [0.634, 2.072, 7.049], [2.06, 8.692, 7.351], [4.824, 0.972, 13.504], [4.506, 7.132, 16.15], [4.22, 6.233, 11.171], [1.61, 2.279, 18.51], [0.248, 2.507, 11.657], [9.716, 10.04, 13.856], [10.15, 5.696, 7.481], [8.6, 9.993, 12.724], [1.544, 3.213, 7.787], [5.978, 0.838, 9.628], [6.539, 0.26, 5.864], [0.088, 8.867, 9.183], [5.784, 6.479, 8.846], [7.687, 3.846, 7.995], [4.573, 2.698, 8.107], [7.195, 7.471, 11.885], [4.912, 7.167, 10.06], [0.469, 8.68, 7.601], [9.09, 5.178, 6.356], [5.968, 8.012, 10.976], [5.279, 3.87, 9.021], [6.936, 6.1, 12.801], [10.352, 9.984, 6.825], [3.636, 6.616, 13.764], [10.321, 3.063, 13.109], [9.738, 0.863, 8.956], [0.469, 0.426, 14.474], [5.798, 6.813, 7.239], [8.879, 5.695, 10.406], [4.536, 1.378, 9.062], [9.944, 0.983, 7.355], [3.575, 8.362, 7.687], [7.7, 8.64, 12.865], [6.461, 5.6, 6.41], [10.433, 1.996, 14.293], [6.073, 9.755, 7.08], [2.923, 1.939, 11.467], [9.519, 5.755, 8.974], [6.605, 8.215, 6.928], [3.15, 3.108, 7.446], [6.627, 10.364, 8.496], [1.504, 2.949, 9.374], [10.481, 7.232, 7.084], [5.123, 1.139, 22.65], [0.733, 0.092, 15.99], [1.621, 7.86, 24.04], [1.618, 9.114, 22.456], [10.062, 7.6, 16.666], [6.87, 5.275, 22.939], [6.605, 10.287, 20.635], [1.623, 6.388, 22.652], [6.869, 3.9, 24.41], [8.617, 9.116, 22.457], [10.37, 5.277, 22.939], [5.123, 2.608, 24.041], [6.843, 5.1, 20.766], [1.551, 3.825, 20.321], [10.524, 0.94, 19.096], [10.388, 4.938, 20.8], [8.62, 6.391, 22.649], [4.356, 10.139, 15.949], [3.279, 2.52, 20.536], [1.624, 3.862, 22.46], [3.422, 7.773, 20.685], [9.884, 9.775, 18.139], [6.813, 5.883, 18.904], [10.74, 6.139, 15.554], [3.334, 1.159, 19.098], [3.372, 1.46, 24.467], [3.37, 3.901, 24.418], [1.843, 10.276, 18.664], [8.748, 3.557, 20.399], [10.366, 1.462, 24.467], [3.373, 6.712, 24.467], [5.351, 7.582, 18.83], [7.55, 0.734, 12.946], [5.386, 8.828, 17.099], [8.73, 5.586, 15.357], [6.87, 9.152, 24.415], [8.621, 1.144, 22.641], [5.121, 6.39, 22.648], [4.651, 10.05, 18.637], [10.368, 0.026, 22.94], [5.068, 3.617, 20.373], [6.869, 6.709, 24.466], [10.371, 6.712, 24.465], [5.127, 9.115, 22.454], [5.118, 3.863, 22.458], [3.37, 0.026, 22.939], [4.958, 4.967, 18.918], [10.571, 4.276, 16.538], [1.62, 1.138, 22.656], [5.004, 8.978, 20.366], [5.122, 7.86, 24.039], [3.371, 10.332, 20.757], [3.371, 9.153, 24.408], [8.621, 2.61, 24.036], [6.792, 1.029, 19.1], [6.902, 2.57, 20.502], [8.621, 3.868, 22.454], [6.875, 1.459, 24.464], [8.62, 7.86, 24.04], [10.369, 3.903, 24.411], [6.873, 0.023, 22.939], [1.761, 7.71, 18.732], [6.786, 5.213, 16.953], [1.764, 8.966, 20.311], [8.498, 8.554, 17.545], [8.019, 7.457, 19.005], [1.621, 2.611, 24.044], [5.107, 2.122, 18.781], [3.372, 5.273, 22.944], [10.366, 9.153, 24.412], [3.357, 2.271, 16.087], [8.65, 1.81, 18.694], [1.927, 7.766, 15.604], [3.14, 0.093, 12.283], [6.831, 6.233, 15.328], [10.508, 6.816, 13.673], [1.769, 0.248, 13.552], [6.2, 2.876, 12.226], [3.358, 6.297, 19.245], [2.079, 4.826, 18.596], [10.44, 2.45, 20.484], [1.95, 3.726, 16.97], [8.561, 4.147, 16.801], [8.484, 4.605, 18.699], [10.671, 10.269, 20.707], [7.117, 4.202, 12.945], [6.0, 1.777, 15.924], [3.289, 5.038, 20.856], [6.54, 4.159, 14.439], [1.109, 8.948, 17.133], [8.716, 3.562, 13.05], [7.034, 8.024, 16.126], [4.565, 1.275, 15.412], [7.028, 9.995, 17.696]]}, "run_times": ["melt and quench of 2 cells with the learned potential PET-MAD, 64 runs (166 atoms): 2,687 to 6,491 s each on 4 vCPUs (AMD EPYC, Intel Xeon).", "r²SCAN relaxation, 128 runs (166 atoms): 112 to 1,077 s each on 16 vCPUs (AMD EPYC, Intel Xeon).", "HSE06 single point, 4 runs (166 atoms): 555 to 1,062 s each on 16 vCPUs (AMD EPYC, Intel Xeon)."]}